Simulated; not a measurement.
{"formula": "Ba2Au6SnSb", "space_group": "C2/m", "property": "optical response and colour of a metal", "method": {"name": "r²SCAN", "program": "dft", "known_error": "In our tests on 21 metals, its reflectance near 633 nm missed the measured one by 4 percentage points in the median, but by 19 to 28 in copper, TiN and AuAl₂, and in an earlier test by 38 in VN."}, "notes": ["The spectrum is that of independent particles, without local fields or spin–orbit coupling. The free electrons' damping isn't calculated, but taken as 0.1 eV. The transitions between bands are smeared by 0.1 eV, and their lifetimes, which would smooth peaks and dips, are left out.", "A reflectance is a flat surface's at normal incidence, and the colour is that of its mirror reflection in daylight. They and ε are means over polarisations. The film is free-standing and has that mean ε, and the sunlight is AM1.5G. The sphere is far smaller than the wavelength, and a value for a range is a mean over photon energy.", "r²SCAN puts the filled d bands of Au too high, so any transitions from them begin too low, in a true metal by some tenths of an eV.", "The lowest plasmon is taken as the first energy at which ε₁ rises through zero with an ε₂ under 2, or under 5 if that zero is sharp. The strongest peak of energy loss can lie far higher. Over 8 eV ε₁ often grazes zero, so the plasmon can be many eV wide, and another zero could have counted. Its energy hasn't been tested against measurement."], "structure": {"cell": {"a": 13.634, "b": 5.712, "c": 9.476, "beta": 133.52}, "sites": [["Ba", "4i", 0.2449, 0, 0.708], ["Au", "4i", 0.2495, 0, 0.0963], ["Au", "8j", 0.0047, 0.2521, 0.7604], ["Sn", "2a", 0, 0, 0], ["Sb", "2d", 0, 0.5, 0.5]], "relaxed_in": "r²SCAN", "starting_structure": "a calculated one from the Alexandria database"}, "values": {"unscreened_plasma_energy_of_free_electrons_eV": 4.26, "least_unscreened_plasma_energy_over_polarisations_eV": 2.9, "polarisation_of_plasmon_and_onset": "in the direction in which the crystal conducts best", "lowest_plasmon_eV": 9.43, "interband_onset_eV": null, "reflectance_percent": {"450 nm": 54, "550 nm": 57, "633 nm": 61, "650 nm": 62}, "permittivity_at_633_nm": {"ε1": -6.7, "ε2": 12}, "interband_ε2": {"0.5 eV": 84, "0.75 eV": 44, "1 eV": 28, "1.25 eV": 25, "1.5 eV": 20, "2 eV": 12, "3 eV": 7.6, "5 eV": 4.9}, "plasmonic_quality_−ε1/ε2_at_633_nm": 0.54, "colour_CIELAB": {"L*": 80, "a*": 2, "b*": 3, "C*": 4}, "sunlight_absorbed_by_an_opaque_piece_percent": 36, "daylight_through_a_10_nm_film_percent": 36, "width_of_hyperbolic_range_eV": 0.0, "absorption_of_a_small_sphere_in_water_um2_per_um3": {"400 to 700 nm": 25, "700 to 1350 nm": 5.1}, "mean_interband_ε2_from_800_to_2500_nm": 37}, "ground_state": {"method": "r²SCAN", "program": "dft", "energy_above_hull_meV_per_atom": 115, "magnetic_order": "none"}, "notes_on_the_results": {"notes": ["The free electrons' plasma energy is 4.26 eV (5.7 along c, 3.7 along b and 2.9 perpendicular to the bc plane). The plasmon is given for light polarised in the direction in which the crystal conducts best. That polarisation's ε₁ first rises through zero at 6.87 eV, but with an ε₂ of 3.1 that is too damped to count as a plasmon. With such a loss a zero counts only if its width is under a fifth of its energy, and this one's width is more than that energy. The lowest zero that is sharp, or has little loss, is the plasmon at 9.43 eV.", "For light polarised in the direction in which the crystal conducts best, the ε₂ of the transitions between bands is already over 1 at 0.3 eV, the lowest energy that is looked at, so no onset is given. A clear window, in which it stays under 1 just above the plasmon, is looked for only where the plasmon lies under 5 eV.", "At 633 nm, by axis, ε is −14 + 10i at 4° from c, −6.2 + 12i along b and −0.15 + 15i nearly perpendicular to the bc plane. Depending on the polarisation, the reflectance runs from 49 to 74%, a contrast of 25 points.", "Between 0.5 and 5 eV, a small sphere of it in water absorbs with its most prominent peak at 3.62 eV, where its cross-section for each volume is 73 μm² per μm³ and ε is −2.7 + 3.6i for the polarisation that absorbs most. The sphere's plasmon needs ε₁ near −3.5 and a small ε₂.", "From 3.77 eV to 4.86 eV, ε₁ is negative for one polarisation and positive for another, and that is the widest of several such stretches. But to count as hyperbolic it has to be larger in size than ε₂ in both, and no such range is 0.05 eV wide. Within that stretch it comes nearest at 4.16 eV, where ε is −0.80 + 3.8i at 12° from c and 0.84 + 5.7i at 31° from a."]}, "run_times": {"this_property": ["r²SCAN single point with independent-particle optics (10 atoms, 256 k-points, 128-point k-mesh for the optics, 167 bands, k·p interpolation between the k-points): 1.9 min on 16 vCPUs (Intel Xeon)."]}}